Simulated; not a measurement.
{"formula": "SrNbO3", "space_group": "Pnma", "property": "surface energy and work function", "of": {"face": "(0 0 1)", "termination": "2 O, with O at 1.09 Å beneath it as cut"}, "method": {"name": "r²SCAN on a slab", "program": "dft", "known_error": "In our r²SCAN tests, work functions were 0.2 eV too low on average and up to 0.7 (37 faces of 16 crystals), and five elements' mean surface energies within 21% of measurement; compounds' are untested."}, "notes": ["The surface stress is rough: in our test on one face of a metal, it went from 0.8 to 1.9 N/m with the mesh and the thickness.", "The cut breaks 26.1 Sr–O (2.66 to 3.12 Å) and 8.7 Nb–O (2.03 Å) bonds per nm², for the two new faces together.", "The slab is bare and stoichiometric. A learned potential (PET-OMat) chose its cut and starting positions, from which r²SCAN relaxed it. A reconstruction may have been missed, and no other thickness was tried."], "structure": {"cell": {"a": 5.694, "b": 8.063, "c": 5.699}, "sites": [["Sr", "4c", 0.0125, 0.25, 0.5008], ["Nb", "4a", 0, 0, 0], ["O", "4c", 0.4965, 0.25, 0.4665], ["O", "8d", 0.2257, 0.5171, 0.2744]], "relaxed_in": "r²SCAN", "starting_structure": "a measured one from the Crystallography Open Database", "slab": {"atoms": 40, "thickness_A": 11.4, "surface_cell": {"a": 5.69, "b": 8.06, "gamma": 90.0}}}, "values": {"surface_energy_J_per_m2": 1.44, "work_function_eV": 2.78, "tensile_surface_stress_averaged_over_directions_N_per_m": 0.6, "outer_atoms_move_out_from_slab_middle_A": {"O": -0.32}}, "ground_state": {"method": "r²SCAN", "program": "dft", "energy_above_hull_meV_per_atom": 0, "magnetic_order": "none"}, "run_times": {"this_property": ["The learned potential PET-OMat, first guess at the structure, which DFT may not use (20 atoms): 10 s on 4 vCPUs (Intel Xeon).", "The learned potential PET-OMat, screening and relaxations of candidate slabs, 4 runs (at most 112 atoms): from 69 s (1 face) to 8.0 min (12 faces) on 16 vCPUs (AMD EPYC), summing to 13 min.", "r²SCAN relaxation in a fixed cell, 3 runs (40 atoms, cell with vacuum): from 3.4 min (35 k-points, 7 steps) to 4.8 min (49 k-points, 6 steps) on 16 vCPUs (AMD EPYC), summing to 13 min.", "r²SCAN single point, 6 runs: from 17 s (20 atoms, 840 k-points) to 83 s (40 atoms, 70 k-points, cell with vacuum) on 16 vCPUs (AMD EPYC), summing to 4.6 min.", "Together these used 8.2 vCPU-hours.", "These runs were for 3 cuts of its faces together."]}}